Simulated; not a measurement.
{"formula": "NbMo14Cr", "space_group": "P4/mmm", "property": "plasma frequency and Fermi velocity", "method": {"name": "r²SCAN", "program": "The DFT code and BoltzTraP2 26.3.1", "known_error": "In our tests on 28 metals, its plasma frequencies missed the measured ones by 13% in the median and were mostly too high, most of all in the magnets Fe and FeSn, at 1.7 and 2.6 times the measured."}, "notes": ["The remaining notes are on the crystal's structure and ground state.", "r²SCAN puts the magnetic metals Cr, Fe and Co too low in energy beside many of their compounds, so one that has been made can seem unstable, most of all where that element is among its competing phases."], "caution": "Some of these results are doubtful; see the notes after them.", "values": {"plasma_frequency_eV": null, "rms_fermi_velocity_1e5_m_per_s": null, "resistivity_times_mean_free_path_1e-16_ohm_m2": null}, "structure": {"cell": {"a": 6.287, "c": 6.285}, "sites": [["Nb", "1a", 0, 0, 0], ["Mo", "1b", 0, 0, 0.5], ["Mo", "1d", 0.5, 0.5, 0.5], ["Mo", "2e", 0, 0.5, 0.5], ["Mo", "2f", 0, 0.5, 0], ["Mo", "8r", 0.2532, 0.2532, 0.2492], ["Cr", "1c", 0.5, 0.5, 0]], "relaxed_in": "r²SCAN", "starting_structure": "a calculated one from the Alexandria database"}, "ground_state": {"method": "r²SCAN", "program": "dft", "energy_above_hull_meV_per_atom": 42, "magnetic_order": "none"}, "notes_on_the_results": {"notes": ["The sums over the Fermi surface are at 300 K, without spin–orbit coupling. The plasma frequency is Drude's, unscreened. All electrons are taken to have one mean free path λ, which isn't calculated. Correlations that make electrons heavier are left out. The figures below failed a check, so they are only a guide, and aren't given as values.", "The plasma frequency is 6.84 eV in the ab plane and 6.86 along c, with a root mean square of 6.85. The root-mean-square velocity is 7.21 × 10⁵ m/s. On their own k-mesh, these sums have 0.54 states per eV and atom at the Fermi level.", "The resistivity times λ is 8.45 × 10⁻¹⁶ Ω m² in the ab plane and 8.36 along c, with a harmonic mean of 8.42.", "These figures fail our check of the slopes at some points, where the interpolated ones are about 9% too shallow."]}, "run_times": {"this_property": ["r²SCAN single point with band energies, 52 runs (16 atoms, 200 k-points): from 11 s (bands at 42 k-points) to 84 s (bands at 384 k-points) on 16 vCPUs, summing to 25 min.", "BoltzTraP2, band interpolation and Boltzmann transport, 5 runs (16 atoms, 13 bands): from 7 s (42 irreducible k-points) to 24 s (1,386 irreducible k-points) on 4 vCPUs (AMD EPYC), summing to 69 s.", "BoltzTraP2, band interpolation and Boltzmann transport, 2 runs (16 atoms, 13 bands): 72 s (3,795 irreducible k-points) and 9.7 min (10,373 irreducible k-points) on 32 vCPUs (AMD EPYC).", "Together these used 13 vCPU-hours."]}}